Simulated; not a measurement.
{"material": "Hf0.5Zr0.5O2 with Ba on 3.12% of the cation sites and compensating vacancies on 1.56% of the O sites, as a (001) film at 0% biaxial strain", "wanted": "its permittivity, stiffness and piezoelectric constants", "series": ["Hf0.5Zr0.5O2 with 1 X on cation sites and 1 anion vacancy, in a cell of 32 formula units, as a (001) film at 0% strain: the element X changes", "Fluorite oxides with 1 Ba on cation sites and 1 anion vacancy, in a cell of 32 formula units, as a (001) film at 0% strain: the host changes", "Hf0.5Zr0.5O2 with n Ba on cation sites and n anion vacancies, in a cell of 32 formula units, as a (001) film at 0% strain: the number n changes", "Hf0.5Zr0.5O2 with 1 Ba on cation sites and 1 anion vacancy, in a cell of 32 formula units, as a (001) film: the strain changes"], "method": "Plane-wave PAW DFT in our DFT code, at 0 K, in a neutral periodic cell of 32 formula units, Zr16Hf15BaO63, with a smooth cutoff centred at 570 eV (510 in HSE06). Structures were searched with the learned potential PET-MAD, and relaxed on the forces of r²SCAN+rVV10. The cations are in one fixed quasi-random arrangement. Vacancies and guest anions are on the lowest sites that a search of each stress-free phase found. The search for the tetragonal phase leans against forms in which Hf and Zr lose their eighth bond, so such a form can lie lower. The film is a bulk cell with no surfaces, whose plane is held at this strain from the same composition's stress-free polar phase (positive is tensile). It can stretch and shear out of that plane. The other phases are clamped to that plane, each in the lowest of the orientations that fit it best. One that wasn't found may last in an orientation that fits less well. Values in r²SCAN, PBEsol and LDA are each relaxed again in that functional, on its own lattice. Gaps are between the last filled and the first empty level on four k-points that include Γ, after a search for lower electronic states, and HSE06's are on the r²SCAN+rVV10 structures. Optical permittivities and Born charges are by perturbation theory, on k-points that our DFT code refines. The ions' harmonic response, the stiffness and the Berry phases are by finite differences on the k-point (¼, ¼, ¼).", "definitions": "Permittivities are relative and at fixed strain, stiffnesses are at fixed field, and piezoelectric constants are the proper ones. All are those of one domain, with no part from moving walls, hopping defects or a change of phase. Axes 1, 2 and 3 are x, y and z, which lie along or near each cell's a, b and c. In the polar phase a is the long axis, and c points along the polarisation as counted from the fluorite structure. The tetragonal phase has a cell like the fluorite's, and its fourfold axis is that of its largest shift, which is usually a. d33f is along the normal of the film, with the plane across it clamped. A mean is a third of the trace. Stiffnesses are the slopes of the stress in the strained state, and C13 is that of σ3. The effective polar frequency is that at which one vibration with all the Born charges' strength would give the ions' part of the permittivity. The shifts are means along axis 3, for a field or a strain along it, and linearity is tested only there. Coordinations are Hoppe's effective ones.", "known_errors": ["Mean errors of r²SCAN+rVV10 against measurements at room temperature, with marks that were set beforehand: monoclinic and polar fluorites' static permittivity, 17% on 4 values (mark 25%); bulk yttria-stabilised zirconia's static permittivity, 21% on 4 values (mark 20%) and 44% on 1 change with doping, which misses; doped tetragonal and cubic films' static permittivity, 41% on 6 values (mark 25%), which misses; yttria-stabilised zirconia's optical permittivity, 9% on 1 value (mark 10%).", "For HfO2 and its alloys alone, the sizes were off by these amounts: static permittivity −31 to +145% (8 values).", "For ZrO2 and its alloys alone, the sizes were off by these amounts: static permittivity −11 to +27% (6 values); optical permittivity +9% (1 value).", "Laboratories differ by up to about half on these permittivities. Stiffnesses, piezoelectric constants, strained films and uncompensated vacancies weren't checked against measurements.", "Against denser k-meshes, in one or two doped cells, the semilocal permittivities, stiffnesses and e33 moved by 0.2% at most, and the shears' e by under 2%, but the one k-point splits tetragonal HfO2's two equal principal values by up to 6%.", "In 16 polar cells VASP, along our DFT code's patterns of shifts, differed on average by 2.9% in the ions' part of ε33, 3.7% in e33 and 0.6% in C33.", "In 3 doped hafnias, the standard deviation between two or three quasi-random arrangements was 0 to 2% in the monoclinic phase's mean static permittivity, 1 to 5% in the polar one's, 18 to 39% in the tetragonal one's and 7 to 43% in e33.", "In 5 doped zirconias, the standard deviation between two or three quasi-random arrangements was 0 to 1% in the monoclinic phase's mean static permittivity, 1 to 10% in the polar one's, 2 to 7% in the tetragonal one's and 3 to 32% in e33."], "doubts": ["Some of these results are doubtful; see the notes after them."], "phases": {"polar orthorhombic (Pca2₁)": {"mean_static_permittivity": {"r²SCAN+rVV10": 23.3, "r²SCAN": 24.1, "PBEsol": 24.6, "LDA": 23.1}, "static_permittivity_normal_to_the_film": {"r²SCAN+rVV10": 24.9, "r²SCAN": 25.7, "PBEsol": 25.8, "LDA": 24.3}, "static_permittivity_11_22_33": {"r²SCAN+rVV10": [20.6, 24.4, 24.9], "r²SCAN": [21.1, 25.4, 25.7], "PBEsol": [21.8, 26.3, 25.8], "LDA": [20.5, 24.6, 24.3]}, "mean_optical_permittivity": {"r²SCAN+rVV10": 4.88, "r²SCAN": 4.85, "PBEsol": 5.31, "LDA": 5.31}, "e33_C_per_m2": {"r²SCAN+rVV10": -1.51, "r²SCAN": -1.35, "PBEsol": -1.43, "LDA": -1.65}, "e31_C_per_m2": {"r²SCAN+rVV10": -1.58, "r²SCAN": -1.87, "PBEsol": -1.51, "LDA": -1.19}, "e32_C_per_m2": {"r²SCAN+rVV10": -1.79, "r²SCAN": -1.79, "PBEsol": -1.72, "LDA": -1.69}, "e15_C_per_m2": {"r²SCAN+rVV10": -0.25, "r²SCAN": -0.32, "PBEsol": -0.25, "LDA": -0.17}, "e24_C_per_m2": {"r²SCAN+rVV10": 0.6, "r²SCAN": 0.59, "PBEsol": 0.64, "LDA": 0.66}, "d33f_pm_per_V": {"r²SCAN+rVV10": -4.17, "r²SCAN": -3.7, "PBEsol": -4.08, "LDA": -4.59}, "C11_C22_C33_GPa": {"r²SCAN+rVV10": [371, 364, 366], "r²SCAN": [348, 364, 369], "PBEsol": [357, 351, 353], "LDA": [393, 367, 363]}, "C23_C13_C12_GPa": {"r²SCAN+rVV10": [119, 109, 139], "r²SCAN": [119, 101, 129], "PBEsol": [117, 109, 137], "LDA": [123, 125, 155]}, "C44_C55_C66_GPa": {"r²SCAN+rVV10": [90, 87, 120], "r²SCAN": [88, 81, 115], "PBEsol": [83, 81, 113], "LDA": [88, 90, 122]}, "gap_eV": {"r²SCAN+rVV10": 4.32, "r²SCAN": 4.33, "PBEsol": 3.79, "LDA": 3.79, "HSE06": 5.41}, "lattice_constants_A": {"r²SCAN+rVV10": [5.272, 5.043, 5.09], "r²SCAN": [5.288, 5.054, 5.106], "PBEsol": [5.262, 5.037, 5.084], "LDA": [5.217, 4.999, 5.04]}, "what_explains_them_in_r²SCAN+rVV10": {"angles_deg": [90.1, 90.2, 90.0], "volume_per_cation_site_A3": 33.83, "density_g_per_cm3": 8.102, "by_element": {"Ba": {"coordination": 7.0, "bond_A": 2.596, "bader_charge_e": 1.53, "mean_born_charge_e": 2.86, "shift_against_O_pm_per_MV_per_cm": 0.55, "shift_against_O_pm_per_percent_of_strain": -1.79}, "Hf": {"coordination": 6.7, "bond_A": 2.129, "bader_charge_e": 2.73, "mean_born_charge_e": 5.24, "shift_against_O_pm_per_MV_per_cm": 0.82, "shift_against_O_pm_per_percent_of_strain": -1.07}, "Zr": {"coordination": 6.6, "bond_A": 2.144, "bader_charge_e": 2.68, "mean_born_charge_e": 5.3, "shift_against_O_pm_per_MV_per_cm": 0.86, "shift_against_O_pm_per_percent_of_strain": -1.15}, "O": {"coordination": 3.3, "bond_A": 2.136, "bader_charge_e": -1.35, "mean_born_charge_e": -2.64}}, "mean_stress_in_the_plane_GPa": 0.1, "anions'_mean_polar_shift_A": 0.29, "vacancies'_and_guest_anions'_sites": [{"what": "anion vacancy", "bonded_sites": ["Ba", "Hf", "Zr"], "nearest_dopant_A": 2.0}], "effective_polar_frequency_per_cm": 302, "ions'_part_of_the_permittivity_33": {"linear": 20.1, "between fields of ±1 MV/cm": 20.1}, "with_the_ions_clamped": {"e33_C_per_m2": 0.6, "C33_GPa": 422}, "ions'_part_of_e33_C_per_m2": {"linear": -2.11, "between strains of ±0.5%": -2.11}}}, "tetragonal (P4₂/nmc)": {"orientation": "It has its fourfold axis in the film's plane.", "static_permittivity_normal_to_the_film": {"r²SCAN+rVV10": 34.3, "r²SCAN": 37.4, "PBEsol": 36.8, "LDA": 34.4}, "static_permittivity's_principal_values": {"r²SCAN+rVV10": [32.0, 33.6, 36.4], "r²SCAN": [30.7, 37.9, 39.3], "PBEsol": [31.9, 36.7, 37.6], "LDA": [29.3, 36.3]}, "mean_optical_permittivity": {"r²SCAN+rVV10": 4.87, "r²SCAN": 4.84, "PBEsol": 5.3, "LDA": 5.33}, "gap_eV": {"r²SCAN+rVV10": 4.44, "r²SCAN": 4.52, "PBEsol": 3.94, "LDA": 3.88, "HSE06": 5.58}, "lattice_constants_A": {"r²SCAN+rVV10": [5.272, 5.043, 5.122], "r²SCAN": [5.288, 5.054, 5.139], "PBEsol": [5.262, 5.037, 5.115], "LDA": [5.217, 4.999, 5.066]}, "share_of_Hf_and_Zr_with_eight_bonds_of_those_that_vacancies_allow": {"r²SCAN+rVV10": 0.41, "r²SCAN": 0.41, "PBEsol": 0.41, "LDA": 0.55}, "what_explains_them_in_r²SCAN+rVV10": {"angles_deg": [89.3, 90.4, 90.0], "volume_per_cation_site_A3": 34.04, "density_g_per_cm3": 8.052, "by_element": {"Ba": {"coordination": 8.4, "bond_A": 2.633, "bader_charge_e": 1.55, "mean_born_charge_e": 2.8, "shift_against_O_pm_per_MV_per_cm": 0.79}, "Hf": {"coordination": 6.4, "bond_A": 2.122, "bader_charge_e": 2.72, "mean_born_charge_e": 5.25, "shift_against_O_pm_per_MV_per_cm": 1.11}, "Zr": {"coordination": 6.7, "bond_A": 2.156, "bader_charge_e": 2.69, "mean_born_charge_e": 5.36, "shift_against_O_pm_per_MV_per_cm": 1.33}, "O": {"coordination": 3.3, "bond_A": 2.143, "bader_charge_e": -1.36, "mean_born_charge_e": -2.66}}, "mean_stress_in_the_plane_GPa": 1.1, "anions'_mean_tetragonal_shift_along_a_b_c_A": [0.22, 0.02, 0.13], "vacancies'_and_guest_anions'_sites": [{"what": "anion vacancy", "bonded_sites": ["Ba", "Hf", "Hf", "Hf"], "nearest_dopant_A": 2.4}], "effective_polar_frequency_per_cm": 240, "ions'_part_of_the_permittivity_33": {"linear": 29.4, "between fields of ±1 MV/cm": 29.7}}}, "monoclinic (P2₁/c)": {"orientation": "It has its long axis (when stress-free) along the film's normal and its twofold axis in the film's plane.", "mean_static_permittivity": {"r²SCAN+rVV10": 18.9, "r²SCAN": 19.4, "PBEsol": 19.8, "LDA": 18.7}, "static_permittivity_normal_to_the_film": {"r²SCAN+rVV10": 16.1, "r²SCAN": 16.5, "PBEsol": 16.7, "LDA": 15.8}, "static_permittivity's_principal_values": {"r²SCAN+rVV10": [15.6, 20.5, 20.6], "r²SCAN": [16.0, 20.9, 21.2], "PBEsol": [16.3, 21.5, 21.6], "LDA": [15.4, 20.1, 20.6]}, "mean_optical_permittivity": {"r²SCAN+rVV10": 4.75, "r²SCAN": 4.72, "PBEsol": 5.15, "LDA": 5.16}, "gap_eV": {"r²SCAN+rVV10": 4.3, "r²SCAN": 4.29, "PBEsol": 3.73, "LDA": 3.73, "HSE06": 5.4}, "lattice_constants_A": {"r²SCAN+rVV10": [5.272, 5.043, 5.272], "r²SCAN": [5.288, 5.054, 5.302], "PBEsol": [5.262, 5.037, 5.282], "LDA": [5.217, 4.999, 5.229]}, "what_explains_them_in_r²SCAN+rVV10": {"angles_deg": [98.4, 90.1, 90.0], "volume_per_cation_site_A3": 34.66, "density_g_per_cm3": 7.908, "by_element": {"Ba": {"coordination": 5.8, "bond_A": 2.552, "bader_charge_e": 1.53, "mean_born_charge_e": 2.88, "shift_against_O_pm_per_MV_per_cm": 0.59}, "Hf": {"coordination": 6.6, "bond_A": 2.124, "bader_charge_e": 2.72, "mean_born_charge_e": 5.17, "shift_against_O_pm_per_MV_per_cm": 0.45}, "Zr": {"coordination": 6.6, "bond_A": 2.138, "bader_charge_e": 2.68, "mean_born_charge_e": 5.24, "shift_against_O_pm_per_MV_per_cm": 0.48}, "O": {"coordination": 3.3, "bond_A": 2.132, "bader_charge_e": -1.35, "mean_born_charge_e": -2.61}}, "mean_stress_in_the_plane_GPa": -0.7, "vacancies'_and_guest_anions'_sites": [{"what": "anion vacancy", "bonded_sites": ["Ba", "Hf", "Zr"], "nearest_dopant_A": 2.1}], "effective_polar_frequency_per_cm": 341, "ions'_part_of_the_permittivity_33": {"linear": 11.5, "between fields of ±1 MV/cm": 11.6}}}}, "r²SCAN+rVV10_structure_of_the_polar_phase": {"cell_A": [[10.544, 0.0, 0.0], [0.0, 10.085, 0.0], [-0.041, -0.009, 10.181]], "fractional_positions": {"Ba": "0.0081 0.0326 0.0113", "Hf": "0.9802 0.9886 0.5013; 0.0143 0.7562 0.2501; 0.9809 0.4957 0.5021; 0.0156 0.2609 0.7389; 0.7327 0.7579 0.5008; 0.7279 0.2555 0.4979; 0.5178 0.7563 0.7503; 0.5152 0.7568 0.2496; 0.4882 0.4939 0.9983; 0.4822 0.4912 0.4974; 0.5168 0.2572 0.7468; 0.2644 0.9850 0.2542; 0.2354 0.7540 0.9993; 0.2299 0.7579 0.5011; 0.2533 0.2632 0.9867", "Zr": "0.0127 0.7598 0.7547; 0.9845 0.4823 0.9985; 0.0095 0.2652 0.2708; 0.7669 0.9888 0.7479; 0.7627 0.9870 0.2516; 0.7396 0.7606 0.0019; 0.7649 0.4889 0.7508; 0.7633 0.4923 0.2483; 0.7273 0.2561 0.9997; 0.4838 0.9870 0.9994; 0.4816 0.9870 0.5014; 0.5119 0.2566 0.2497; 0.2639 0.9847 0.7532; 0.2658 0.4941 0.7450; 0.2630 0.4921 0.2457; 0.2357 0.2549 0.4965", "O": "0.8642 0.8525 0.8709; 0.8807 0.8514 0.6231; 0.8669 0.8527 0.3790; 0.8751 0.8398 0.1335; 0.9340 0.5838 0.8206; 0.8156 0.5897 0.5696; 0.9322 0.5865 0.3212; 0.8151 0.5799 0.0650; 0.8683 0.3446 0.8738; 0.8813 0.3555 0.6221; 0.8621 0.3553 0.3782; 0.8872 0.3443 0.1262; 0.9302 0.0908 0.7768; 0.8083 0.0827 0.5499; 0.9361 0.0846 0.3077; 0.7906 0.0911 0.0759; 0.6149 0.8923 0.8765; 0.6308 0.8907 0.6250; 0.6135 0.8900 0.3760; 0.6295 0.8921 0.1266; 0.6826 0.6575 0.8178; 0.5655 0.6572 0.5688; 0.6821 0.6580 0.3207; 0.5678 0.6577 0.0726; 0.6151 0.3942 0.8728; 0.6318 0.3917 0.6237; 0.6129 0.3932 0.3749; 0.6320 0.3923 0.1246; 0.6781 0.1574 0.8177; 0.5627 0.1573 0.5699; 0.6782 0.1593 0.3194; 0.5490 0.1625 0.0659; 0.3701 0.8503 0.8764; 0.3806 0.8520 0.6271; 0.3647 0.8500 0.3765; 0.3857 0.8559 0.1259; 0.4341 0.5906 0.8202; 0.3170 0.5900 0.5676; 0.4311 0.5870 0.3162; 0.3173 0.5845 0.0668; 0.3725 0.3576 0.8670; 0.3849 0.3534 0.6194; 0.3623 0.3552 0.3690; 0.3856 0.3571 0.1186; 0.4253 0.0937 0.8231; 0.3126 0.0866 0.5700; 0.4292 0.0870 0.3200; 0.2901 0.0859 0.0695; 0.1282 0.8810 0.8715; 0.1284 0.8956 0.6243; 0.1140 0.8929 0.3777; 0.1456 0.8692 0.1374; 0.1809 0.6514 0.8234; 0.0670 0.6580 0.5736; 0.1824 0.6551 0.3269; 0.0723 0.6398 0.0801; 0.1215 0.3895 0.8744; 0.1337 0.3925 0.6223; 0.1149 0.3995 0.3761; 0.1312 0.3515 0.1209; 0.1737 0.1535 0.8272; 0.0618 0.1656 0.5542; 0.1786 0.1560 0.3148"}}, "notes_on_the_results": {"doubts": ["In every method the tetragonal cell has distorted with the cell's own period, and only 41 to 55% of the Hf and Zr that could have eight bonds keep them. That can halve its permittivity."]}, "run_times": ["one phase's search with PET-MAD, and its r²SCAN+rVV10 relaxations in our DFT code, 3 runs (95 atoms): 437 to 1,236 s each on 4 vCPUs (AMD EPYC).", "one phase's search with PET-MAD, and its r²SCAN+rVV10 relaxations in our DFT code, 3 runs (95 atoms): 582 to 2,456 s each on 8 vCPUs (AMD EPYC).", "one phase's r²SCAN+rVV10 relaxations in our DFT code as a clamped film, with starts and steps from PET-MAD, 3 runs (95 atoms): 109 to 358 s each on 8 vCPUs (AMD EPYC).", "r²SCAN+rVV10 relaxations and responses to fields and strains, for 3 phases, in our DFT code (95 atoms): 3,246 s on 16 vCPUs (AMD EPYC).", "the phases relaxed again in r²SCAN, in our DFT code, with steps from PET-MAD (95 atoms): 480 s on 8 vCPUs (Intel Xeon).", "r²SCAN relaxations and responses to fields and strains, for 3 phases, in our DFT code (95 atoms): 1,766 s on 16 vCPUs (AMD EPYC).", "the phases relaxed again in PBEsol, in our DFT code, with steps from PET-MAD (95 atoms): 166 s on 8 vCPUs (AMD EPYC).", "PBEsol relaxations and responses to fields and strains, for 3 phases, in our DFT code (95 atoms): 2,055 s on 16 vCPUs (AMD EPYC).", "the phases relaxed again in LDA, in our DFT code, with steps from PET-MAD (95 atoms): 311 s on 8 vCPUs (Intel Xeon).", "LDA relaxations and responses to fields and strains, for 3 phases, in our DFT code (95 atoms): 1,021 s on 16 vCPUs (AMD EPYC).", "HSE06 single points in our DFT code, with a search for lower electronic states (95 atoms): 811 s on 16 vCPUs (AMD EPYC)."]}